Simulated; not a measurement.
{"formula": "SnO", "space_group": "P4/nmm", "property": "an error bar on a formation energy", "method": {"name": "BEEF-vdW's ensemble, starting from the crystal as relaxed in r²SCAN+rVV10", "program": "VASP 6.6.1", "settings": {"compare": "elements"}, "run_in": "BEEF-vdW", "as_run": ["Energies in BEEF-vdW, by VASP. Each spread is one standard deviation over its ensemble of functionals, with the structures and densities held.", "The crystal was relaxed again in BEEF-vdW, and its volume grew by 16.2%."], "by_quantity": ["formation energy: BEEF-vdW, with its ensemble's spread"], "in_general": "The crystal, its elements and competing phases are relaxed in BEEF-vdW, a trained functional with an ensemble of variants (Wellendorff et al., 2012). Of our 124 nonmagnetic compounds, 65% had a measured enthalpy within one spread. BEEF-vdW's formation enthalpies were 0.18 eV per atom too shallow for insulators, 0.12 for carbides, nitrides and borides, and about right for intermetallics. The spread misses errors that all variants share, as in NiO. VASP gives the energies, their parts, forces and stresses, and ASE makes the ensemble's members from the parts. Our own scripts step the structures to their minima, take differences between phases, and work out the members' spread and shares."}, "notes": ["Energies in BEEF-vdW, by VASP. Each spread is one standard deviation over its ensemble of functionals, with the structures and densities held.", "It wasn't set against any competing phase."], "caution": "Some of these results are doubtful; see the notes after them.", "structure": {"origin_choice": 2, "cell": {"a": 3.794, "c": 4.767}, "sites": [["Sn", "2c", 0.25, 0.25, 0.2403], ["O", "2a", 0.75, 0.25, 0]], "relaxed_in": "r²SCAN+rVV10", "starting_structure": "a measured one from the Crystallography Open Database"}, "values": {"formation_energy_in_BEEF-vdW_in_eV_per_atom": "-1.309 (relaxed again to a c axis 10% longer than its ground state's)", "spread_of_the_formation_energy_over_BEEF-vdW's_ensemble_in_eV_per_atom": "0.176 (relaxed again to a c axis 10% longer than its ground state's)"}, "notes_on_the_results": {"notes": ["The crystal was relaxed again in BEEF-vdW, and its volume grew by 16.2%.", "Formation energy: −1.309 eV per atom, with a spread of 0.176, from grey Sn (space group Fd-3m) and O₂ molecules.", "In BEEF-vdW the crystal relaxed again to a c axis 10% longer than its ground state's. So a difference from a value for the ground state's structure may be partly the structure's."], "on_the_method": {"uncertainty_of_the_calculation": {"formation energy": "0.18 eV per atom"}}}, "run_times": {"this_calculation": ["VASP, BEEF-vdW single point (4 atoms, 64 k-points, light settings): 14 s on 16 vCPUs (AMD EPYC).", "The learned potential PET-OMat, finite-difference Hessian to precondition DFT's relaxation, 3 runs (4 atoms): 10 to 14 s each on 4 vCPUs (AMD EPYC), summing to 35 s.", "VASP, BEEF-vdW relaxation, 3 runs (4 atoms): from 59 s (108 k-points, 3 steps) to 3.2 min (288 k-points, 8 steps) on 16 vCPUs (AMD EPYC), summing to 6.1 min.", "VASP, BEEF-vdW single point with its error ensemble, 3 runs: from 24 s (4 atoms, 256 k-points) to 4.4 min (2 atoms, 1 k-point, spin-polarised) on 16 vCPUs, summing to 5.3 min.", "Together these used 3.1 vCPU-hours."]}}